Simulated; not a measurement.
{"property": "hyperfine couplings of a paramagnetic defect, as ESR and ENDOR would see them", "host": "4H-SiC", "formula": "SiC", "defect": "Cl on a site of C next to an interstitial H", "symbol": "Cl_C–H_i", "charge": -1, "spin_S": "1/2", "lies_on": "the hexagonal site of C", "method": "Every coupling is calculated by DFT, and not measured, in the plane-wave PAW program VASP 6.6.1 (a patched build), with the tensors as in Szász, Hornos, Marsman and Gali (Phys. Rev. B 88, 075202). Each is under its method's name: the screened hybrid HSE06; DD-PBE0, an unscreened hybrid with a share of 1/ε∞ = 0.151 of exact exchange (with ε∞ from r²SCAN in our DFT code); the meta-GGA r²SCAN; or the GGA PBEsol. With less exact exchange a trapped carrier tends to spread further. The cell has 160 sites, on r²SCAN's lattice from our DFT code, with the Γ point alone, a cutoff of 400 eV and the PAW files C, Cl_GW, H and Si_GW. The starting structure and the spin came from an earlier search over sites, shapes and spins, in r²SCAN and HSE06 in our DFT code. HSE06 relaxed it at that spin, aiming at forces under 0.05 eV/Å. Each method was then made self-consistent at that one structure and spin, from HSE06's orbitals. To show the one k-point's error, which is probably smaller in the hybrids, PBEsol was also run on a 2×2×2 Monkhorst–Pack mesh. The contact term includes VASP's perturbative term for the core's polarisation at C, which VASP finds with a GGA's potential in every method. It leaves out the frozen core's polarisation at Cl and Si. The calculation is scalar-relativistic, with no spin–orbit coupling, and so has no g shift and no orbital term. It has no vibrations either. Nuclear spins, moments and abundances are from EasySpin's table, after Stone (IAEA INDC(NDS)-0658 and 0650).", "lab_check": "For nuclei other than transition-metal guests' own, the method passed its check against 73 measured couplings of 45 centres: HSE06's median error in a coupling's size was 7%, with 65 within 30%. DD-PBE0's was 7%, r²SCAN's 10% and PBEsol's 19%. HSE06's median error in 16 measured quadrupole couplings' sizes was 8%, and 58 of 71 centres had the point group of their source's model. Signs weren't checked, and many of the measured values were read from abstracts or from others' tables. Another 8 measured centres have no finished calculation.", "known_error": "In tests in HSE06 on a few centres, the largest coupling of the atom with the most spin changed by up to 7% in a cell twice as large (5 centres, in SiC, AlN, Si₃N₄ and HfO₂), by up to 3% with a higher cutoff and finer grids (9 centres), and by under 1% when relaxed further (10). In the first two of those tests, weaker couplings changed by up to 11% and 6%. All of those were at the Γ point. For five more centres in smaller cells of InGaZnO₄, In₂O₃ and ZnO, three of them at a mean-value point, the higher cutoff and finer grids changed none by over 4%. In narrower gaps the spin reaches further, and the errors are larger: for Se⁺ in Si, in PBEsol, 512 sites on a mesh changed the nearest Si's coupling by about 20%, and a weaker one by over a factor of two. Each PAW file was tested on a few small radicals or free ions, against all-electron X2C in PySCF in the same functional, with the coupling's operator by our own code. Each isotope below has VASP's error in a for the worst test with s-like spin, and for the worst with pure p or d spin, whose a comes from polarisation alone, where there was such a test. Those errors are percentages of the all-electron HSE06 value, and a positive one lies on the side away from zero. With p or d spin, much of r²SCAN's and PBEsol's difference from HSE06 in a is this error in the core's treatment, so b and the atoms' spins compare the functionals more fairly. The field gradients weren't tested in that way. Quadrupole couplings of B, Zn, Ga, Ge and In may be somewhat off. Searching 61 defects again, with three times the random moves, found a lower state at 7 of their 183 stable charges (4%).", "definitions": "Couplings are for H = S·A·I, with the state's whole spin S, and include the sign of the isotope's magnetic moment. The isotropic part a is the contact term. The axial part b is half of the dipolar principal value of largest size, so an axial tensor has a + 2b along its axis and a − b across it. At g = 2, 28.0 MHz splits a line by 1 mT. Vzz is the electric field gradient's principal value of largest size, and η is |Vxx − Vyy|/|Vzz|. In the methods other than HSE06, b and Vzz are from the principal values whose axes lie nearest to HSE06's. An atom's spin is the net spin, in electrons, of all the space that is nearer to it than to any other atom, so a vacancy's is shared among its neighbours. The parts by angular momentum are those within its PAW sphere, which misses much of a diffuse orbital and can take in some of a neighbour's. Places are in Å from the defect's middle. They and the axes are in the Cartesian frame of the primitive cell below. A small v is a vacancy.", "structure_in_HSE06": {"in_words": "One Cl lies on a 4-fold site of C, with 4 Si at 2.15 to 2.62 Å. One H lies between the sites, with 1 Si at 1.49 Å. Those two atoms are 3.89 Å apart. Of the host's other atoms, these have drawn together: Si–Si from 3.08 to 2.50 Å, Si–Si from 3.08 to 2.49 Å and Si–Si from 3.08 to 2.48 Å.", "atoms_as_element_x_y_z_spin": ["Cl -0.01 0.01 1.95 0.02", "H 0.01 -0.01 -1.95 0.00", "Si 0.01 -0.01 -0.45 0.00", "Si 0.01 -1.79 -2.49 0.00", "Si 1.55 0.88 -2.48 0.00", "Si -1.53 0.88 -2.50 0.00", "C 0.01 1.80 -3.11 0.00", "Si -1.77 1.02 2.67 0.00", "C 1.58 -0.91 -3.12 0.00", "C -1.56 -0.91 -3.12 0.00", "C 0.01 -1.85 -0.58 0.00", "C -1.59 0.92 -0.58 0.00", "C 1.61 0.92 -0.57 0.00", "Si 2.02 1.16 2.78 0.31", "Si 0.01 -2.46 2.83 0.02"]}, "spin_on_all_atoms_by_element": {"HSE06": {"C": 0.32, "Cl": 0.02, "H": 0.0, "Si": 0.67}, "DD-PBE0": {"C": 0.32, "Cl": 0.02, "H": 0.0, "Si": 0.66}, "r²SCAN": {"C": 0.32, "Cl": 0.02, "H": 0.0, "Si": 0.66}, "PBEsol": {"C": 0.34, "Cl": 0.02, "H": 0.0, "Si": 0.64}, "PBEsol on the mesh": {"C": 0.34, "Cl": 0.02, "H": 0.0, "Si": 0.64}}, "isotopes": {"³⁵Cl": {"I": "3/2", "γ/2π_MHz/T": 4.177, "Q_barn": -0.0817, "natural_abundance_percent": 75.78, "tests_on_radicals": {"with s-like spin": {"all_electron_a_in_HSE06_MHz": 75.1, "VASP's_error_percent": {"HSE06": 2, "r²SCAN": -10, "PBEsol": 9}}, "with pure p spin": {"all_electron_a_in_HSE06_MHz": -17.0, "VASP's_error_percent": {"HSE06": -28, "r²SCAN": 82, "PBEsol": -97}}, "VASP's_error_in_b_in_HSE06_percent": 0}}, "¹H": {"I": "1/2", "γ/2π_MHz/T": 42.577, "natural_abundance_percent": 99.9885, "tests_on_radicals": {"with s-like spin": {"all_electron_a_in_HSE06_MHz": 1440, "VASP's_error_percent": {"HSE06": 0, "r²SCAN": 1, "PBEsol": 0}}}}, "²⁹Si": {"I": "1/2", "γ/2π_MHz/T": -8.465, "natural_abundance_percent": 4.6832, "tests_on_radicals": {"with s-like spin": {"all_electron_a_in_HSE06_MHz": -416, "VASP's_error_percent": {"HSE06": 1, "r²SCAN": -5, "PBEsol": 2}}, "with pure p spin": {"all_electron_a_in_HSE06_MHz": -145, "VASP's_error_percent": {"HSE06": 3, "r²SCAN": -15, "PBEsol": 8}}, "VASP's_error_in_b_in_HSE06_percent": -1}}, "¹³C": {"I": "1/2", "γ/2π_MHz/T": 10.708, "natural_abundance_percent": 1.07, "tests_on_radicals": {"with s-like spin": {"all_electron_a_in_HSE06_MHz": 288, "VASP's_error_percent": {"HSE06": 1, "r²SCAN": 9, "PBEsol": 5}}, "with pure p spin": {"all_electron_a_in_HSE06_MHz": 83.2, "VASP's_error_percent": {"HSE06": 5, "r²SCAN": 40, "PBEsol": 19}}, "VASP's_error_in_b_in_HSE06_percent": 3}}}, "about_the_shells": "No symmetry was imposed on the runs. The approximate point group has those of the crystal's operations that keep the nearby atoms within 0.07 Å (0.2 Å in a flexible network, if its bonds match), and the main spins and their couplings within 15%, in HSE06 or on a mesh if one was run. Spins and tensors are averaged over it, since the supercell and its k-point often have less symmetry than the defect. Where they split like nuclei by more than that, the group found is too low. A shell is the nuclei of one element that lie about as far from the defect's middle and whose principal values match within about 5% of the largest, by symmetry or by chance. Its values are their mean, and its place, neighbours and axis are those of one of them. Only the defect's own atoms, those with the most spin and the most strongly coupled are given, and none that lies nearly as close to the defect's image in the next cell. The values are for one frozen structure, whose spin can be gathered on fewer atoms than ESR finds. A real centre that hops or tunnels between like distortions shows their average, and one on another of the host's sites may differ.", "approximate_point_group": "C1", "shells": [{"nucleus": "³⁵Cl", "count": 1, "role": "the defect's own", "place_Å": "-0.01 0.01 1.95", "from_the_nearest_atom_with_the_most_spin_Å": 2.47, "neighbours": "3 Si at 2.15 to 2.47 Å", "spin_on_each_atom": {"HSE06": 0.02, "DD-PBE0": 0.02, "r²SCAN": 0.019, "PBEsol": 0.019, "PBEsol on the mesh": 0.021}, "spin_in_its_sphere_in_HSE06": {"s": 0.002, "p": 0.01, "d": 0.003}, "isotropic_a_MHz": {"HSE06": 19.3, "DD-PBE0": 17.3, "r²SCAN": 17.6, "PBEsol": 12.2, "PBEsol on the mesh": 15.2}, "axial_b_MHz": {"HSE06": 2.75, "DD-PBE0": 2.7, "r²SCAN": 2.53, "PBEsol": 2.48, "PBEsol on the mesh": 2.57}, "principal_values_in_HSE06_MHz": [24.8, 16.8, 16.2], "axis_of_b_in_HSE06": "0.65 0.64 0.41", "quadrupole_coupling_eQVzz/h_MHz": {"HSE06": -19.1, "DD-PBE0": -18.8, "r²SCAN": -18.4, "PBEsol": -17.7, "PBEsol on the mesh": -18.2}, "η_in_HSE06": 0.66}, {"nucleus": "¹H", "count": 1, "role": "the defect's own", "place_Å": "0.01 -0.01 -1.95", "from_the_nearest_atom_with_the_most_spin_Å": 5.26, "neighbours": "1 Si at 1.49 Å", "spin_on_each_atom": {"HSE06": 0.0, "DD-PBE0": 0.0, "r²SCAN": 0.0, "PBEsol": 0.0, "PBEsol on the mesh": 0.0}, "isotropic_a_MHz": {"HSE06": -0.22, "DD-PBE0": -0.22, "r²SCAN": -0.24, "PBEsol": -0.22, "PBEsol on the mesh": -0.21}, "axial_b_MHz": {"HSE06": 0.28, "DD-PBE0": 0.26, "r²SCAN": 0.27, "PBEsol": 0.23, "PBEsol on the mesh": 0.23}, "principal_values_in_HSE06_MHz": [-0.55, -0.44, 0.33], "axis_of_b_in_HSE06": "0.41 0.34 0.85"}, {"nucleus": "²⁹Si", "count": 1, "role": "the one with the most spin in HSE06", "place_Å": "2.02 1.16 2.78", "neighbours": "3 C at 1.83 to 1.84 Å, 1 Cl at 2.47 Å and 2 Si at 2.64 Å", "spin_on_each_atom": {"HSE06": 0.31, "DD-PBE0": 0.294, "r²SCAN": 0.306, "PBEsol": 0.236, "PBEsol on the mesh": 0.24}, "spin_in_its_sphere_in_HSE06": {"s": 0.013, "p": 0.126, "d": 0.016}, "isotropic_a_MHz": {"HSE06": -103, "DD-PBE0": -92.7, "r²SCAN": -117, "PBEsol": -73.5, "PBEsol on the mesh": -69.6}, "axial_b_MHz": {"HSE06": -43.6, "DD-PBE0": -41.5, "r²SCAN": -42.0, "PBEsol": -34.0, "PBEsol on the mesh": -34.8}, "principal_values_in_HSE06_MHz": [-190, -59.3, -59.2], "axis_of_b_in_HSE06": "0.82 0.46 0.33"}, {"nucleus": "²⁹Si", "count": 1, "place_Å": "4.65 0.90 2.59", "from_the_nearest_atom_with_the_most_spin_Å": 2.65, "neighbours": "4 C at 1.88 to 1.89 Å", "spin_on_each_atom": {"HSE06": 0.057, "DD-PBE0": 0.055, "r²SCAN": 0.054, "PBEsol": 0.049, "PBEsol on the mesh": 0.048}, "spin_in_its_sphere_in_HSE06": {"s": 0.003, "p": 0.002, "d": 0.014}, "isotropic_a_MHz": {"HSE06": -31.6, "DD-PBE0": -32.1, "r²SCAN": -28.4, "PBEsol": -32.8, "PBEsol on the mesh": -27.9}, "axial_b_MHz": {"HSE06": -1.18, "DD-PBE0": -1.22, "r²SCAN": -1.07, "PBEsol": -1.26, "PBEsol on the mesh": -1.29}, "principal_values_in_HSE06_MHz": [-34.0, -30.5, -30.4], "axis_of_b_in_HSE06": "-0.48 0.66 0.58"}, {"nucleus": "¹³C", "count": 1, "place_Å": "1.54 2.72 1.94", "from_the_nearest_atom_with_the_most_spin_Å": 1.84, "neighbours": "4 Si at 1.84 to 1.89 Å", "spin_on_each_atom": {"HSE06": 0.033, "DD-PBE0": 0.032, "r²SCAN": 0.032, "PBEsol": 0.029, "PBEsol on the mesh": 0.029}, "spin_in_its_sphere_in_HSE06": {"s": 0.003, "p": 0.009}, "isotropic_a_MHz": {"HSE06": 21.9, "DD-PBE0": 20.9, "r²SCAN": 25.6, "PBEsol": 17.3, "PBEsol on the mesh": 16.8}, "core's_part_of_a_in_HSE06_MHz": -1.38, "axial_b_MHz": {"HSE06": 2.75, "DD-PBE0": 2.67, "r²SCAN": 2.84, "PBEsol": 2.32, "PBEsol on the mesh": 2.2}, "principal_values_in_HSE06_MHz": [27.4, 19.3, 19.1], "axis_of_b_in_HSE06": "0.75 -0.20 0.63"}, {"nucleus": "¹³C", "count": 1, "place_Å": "3.10 1.78 6.99", "from_the_nearest_atom_with_the_most_spin_Å": 4.4, "neighbours": "4 Si at 1.88 to 1.91 Å", "spin_on_each_atom": {"HSE06": 0.018, "DD-PBE0": 0.017, "r²SCAN": 0.017, "PBEsol": 0.016, "PBEsol on the mesh": 0.016}, "spin_in_its_sphere_in_HSE06": {"s": 0.003, "p": 0.009}, "isotropic_a_MHz": {"HSE06": 23.1, "DD-PBE0": 22.7, "r²SCAN": 23.5, "PBEsol": 21.1, "PBEsol on the mesh": 22.3}, "core's_part_of_a_in_HSE06_MHz": -1.37, "axial_b_MHz": {"HSE06": 1.78, "DD-PBE0": 1.75, "r²SCAN": 1.77, "PBEsol": 1.57, "PBEsol on the mesh": 1.52}, "principal_values_in_HSE06_MHz": [26.6, 21.3, 21.3], "axis_of_b_in_HSE06": "0.04 0.04 1.00"}, {"nucleus": "¹³C", "count": 1, "place_Å": "3.09 5.33 1.95", "from_the_nearest_atom_with_the_most_spin_Å": 4.39, "neighbours": "4 Si at 1.87 to 1.89 Å", "spin_on_each_atom": {"HSE06": 0.015, "DD-PBE0": 0.015, "r²SCAN": 0.015, "PBEsol": 0.015, "PBEsol on the mesh": 0.014}, "spin_in_its_sphere_in_HSE06": {"s": 0.003, "p": 0.007}, "isotropic_a_MHz": {"HSE06": 23.5, "DD-PBE0": 23.9, "r²SCAN": 23.8, "PBEsol": 24.8, "PBEsol on the mesh": 20.3}, "core's_part_of_a_in_HSE06_MHz": -0.89, "axial_b_MHz": {"HSE06": 1.37, "DD-PBE0": 1.35, "r²SCAN": 1.37, "PBEsol": 1.23, "PBEsol on the mesh": 1.23}, "principal_values_in_HSE06_MHz": [26.2, 22.1, 22.1], "axis_of_b_in_HSE06": "0.01 0.80 -0.60"}, {"nucleus": "²⁹Si", "count": 1, "caution": "Some of these results are doubtful; see the notes after them.", "place_Å": "3.11 1.79 5.09", "from_the_nearest_atom_with_the_most_spin_Å": 2.64, "neighbours": "4 C at 1.89 to 1.91 Å and 1 Si at 2.64 Å", "spin_on_each_atom": {"HSE06": 0.061, "DD-PBE0": 0.06, "r²SCAN": 0.059, "PBEsol": 0.052, "PBEsol on the mesh": 0.052}, "spin_in_its_sphere_in_HSE06": {"p": 0.002, "d": 0.016}, "isotropic_a_MHz": {"HSE06": -2.11, "DD-PBE0": -2.14, "r²SCAN": 0.8, "PBEsol": -3.04, "PBEsol on the mesh": -10.4}, "axial_b_MHz": {"HSE06": -1.64, "DD-PBE0": -1.69, "r²SCAN": -1.56, "PBEsol": -1.68, "PBEsol on the mesh": -1.57}, "principal_values_in_HSE06_MHz": [-5.4, -0.6, -0.33], "axis_of_b_in_HSE06": "-0.28 -0.15 0.95", "notes_on_the_results": {"caution": ["Between the one k-point and the mesh, PBEsol differs by over a third in this shell's largest hyperfine coupling, so every method is rough there."]}}], "agreement_between_methods": {"about": "Each is against HSE06. The overlap is 1 − Σ|s − s′|/Σ(|s| + |s′|) over all atoms, and is 1 where their spins are the same. The counts and the mean are over the shells above that have a principal value of 5 MHz or more in HSE06, and the mean is of the changes' sizes, in the principal value whose axis lies nearest to that of HSE06's largest.", "DD-PBE0": {"overlap_of_the_atoms'_spins": 0.97, "shells_with_the_same_sign_of_a": "7 of 7", "same_strongest_shell": true, "mean_change_in_the_largest_principal_value_percent": 4}, "r²SCAN": {"overlap_of_the_atoms'_spins": 0.98, "shells_with_the_same_sign_of_a": "6 of 7", "same_strongest_shell": true, "mean_change_in_the_largest_principal_value_percent": 14}, "PBEsol": {"overlap_of_the_atoms'_spins": 0.87, "shells_with_the_same_sign_of_a": "7 of 7", "same_strongest_shell": true, "mean_change_in_the_largest_principal_value_percent": 16}}, "host_crystal": {"space_group": "P6_3mc", "primitive_cell_Å": ["3.0779 0.0000 0.0000", "-1.5390 2.6655 0.0000", "0.0000 0.0000 10.0772"], "supercell_matrix": [[0, 4, 0], [2, -1, -1], [-5, -2, 0]], "nearest_image_Å": 12.3}, "run_times": ["a rough start in PBEsol or PBEsol+U, an HSE06 relaxation, and the couplings in HSE06 and then in the three other methods, and in PBEsol on a mesh, in VASP (161 atoms): 3,658 s on 16 vCPUs (AMD EPYC)."]}